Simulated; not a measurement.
{"formula": "NiPtO4", "space_group": "I4_1md", "property": "relaxed structure and formation energy", "method": {"name": "r²SCAN+U (U = 2.4 eV on Ni)", "program": "our DFT code", "known_error": "On oxides and halides with a U in our tests, it missed measured formation enthalpies by 0.03 eV per atom and volumes by 1% on average. Its competing phases and elements may have used any of our builds. Put on one zero, their energies agreed within 0.13 meV per atom in nine of ten, but about one magnetic run in fifty ended in another state."}, "notes": ["A learned potential took the relaxation's first steps, and DFT finished it. No distortion of lower symmetry was looked for, except any that an order of spins or orbitals brings, so the crystal may be unstable against one.", "The values with spin–orbit coupling rest on a further run, with no atom moved and the spins started along c. All the others leave it out. In our tests on six compounds, our DFT code and VASP differed by 0.01 eV per atom on average in the coupling's effect on the formation energy.", "The hull is built from a list of measured and predicted phases of these elements, in the same method. Most of those were relaxed by a learned potential and then loosely by DFT, which in a few left the potential's cell as it was.", "The energies of the metals with a U, and of O₂, F₂ and Cl₂, each have a shift that is fitted to measured formation enthalpies.", "The states at the Fermi level are averaged over about 0.1 eV.", "A label such as O1 counts that element's sites, in the structure's order.", "The formation energy is relative to Ni's fitted energy, fcc Pt and O₂'s fitted energy.", "r²SCAN+U can choose the wrong magnetic order, or give one to a crystal that really has none."], "caution": "Some of these results are doubtful; see the notes after them.", "values": {"formation_energy_eV_per_atom": -0.742, "energy_above_hull_meV_per_atom": 36, "band_gap_eV": 0.0, "states_at_fermi_level_per_eV_per_atom": 0.37, "unenhanced_sommerfeld_coefficient_mJ_per_K2_per_mol_of_atoms": 0.86, "density_g_per_cm3": 8.64, "volume_Å3_per_atom": 10.17, "magnetic_order": "ferromagnetic", "kind_of_order_is_decided_in_this_method": true, "net_moment_μB_per_formula_unit": 2.3, "formation_energy_with_spin_orbit_eV_per_atom": -0.761, "band_gap_with_spin_orbit_eV": 0.0, "states_at_fermi_level_with_spin_orbit_per_eV_per_atom": 0.41, "dimensions_of_bonding": 3, "is_polar": true, "nearest_neighbours_Å": {"Ni–O": 1.91, "Pt–O": 1.93}, "neighbours": {"Ni": "6 O (2 at 1.91, 2 at 1.95 and 2 at 2.00 Å) [NiO₆ octahedron, angles 74 to 103°]", "Pt": "6 O (2 at 1.93, 2 at 1.95 and 2 at 1.99 Å) [PtO₆ octahedron, angles 75 to 103°]", "O1": "2 Pt at 1.93 and 1.99 Å and 1 Ni at 2.00 Å", "O2": "2 Ni at 1.91 and 1.95 Å and 1 Pt at 1.95 Å"}, "shortest_distances_of_other_pairs_Å": {"Ni–Pt": 3.01, "Ni–Ni": 3.5, "Pt–Pt": 3.5}, "lowest_mixture_of_other_formulas": [{"formula": "PtO2", "space_group": "Pnnm", "share_of_atoms": 0.5, "formation_energy_eV_per_atom": -0.724, "structure_is_from": "the Materials Project"}, {"formula": "Ni7O8", "space_group": "Fm-3m", "share_of_atoms": 0.357, "formation_energy_eV_per_atom": -1.166, "structure_is_from": "our own calculations"}, {"formula": "O2", "share_of_atoms": 0.143}], "energy_above_that_mixture_meV_per_atom": 36}, "structure": {"cell": {"a": 6.282, "c": 6.188}, "sites": [["Ni", "4a", 0, 0, 0], ["Pt", "4a", 0, 0, 0.4868], ["O", "8b", 0, 0.1923, 0.7418], ["O", "8b", 0, 0.1968, 0.243]], "relaxed_in": "r²SCAN+U (U = 2.4 eV on Ni)", "before_relaxation": {"source": "a calculated one from the Alexandria database", "space_group": "I4_1md", "cell": {"a": 6.394, "c": 6.272}, "sites": [["Ni", "4a", 0, 0, 0], ["Pt", "4a", 0, 0, 0.485], ["O", "8b", 0, 0.1931, 0.7393], ["O", "8b", 0, 0.1965, 0.2442]]}}, "notes_on_the_results": {"notes": ["Through its 6 O, Ni shares edges with 2 Pt, and corners with 4 Ni (Ni–O–Ni 131°) and 4 Pt. Through its 6 O, Pt shares edges with 2 Ni, and corners with 4 Ni and 4 Pt (Pt–O–Pt 127°).", "Another structure of this formula, one from OQMD in space group Cmmm, lies 5 meV per atom above the crystal, which counts as a tie, and its volume is about 2% larger.", "Occupations of the d shells' natural orbitals, out of 1 for each spin, with U = 2.4 eV on Ni: Ni, majority 1.00, 0.99 × 2, 0.95, 0.81 and minority 0.99, 0.97 × 2, 0.26, 0.20.", "The electrons with a U may settle in several states, and this is the lowest that a search found in this cell.", "The crystal comes out as a metal with its U, which suits insulators: a U favours moments, and an order of charges or orbitals that would open a gap can be missed."]}, "run_times": {"relaxation_and_ground_state": ["The learned potential PET-OMat, first guess at the structure, which DFT may not use (12 atoms): 7 s on 4 vCPUs (AMD EPYC).", "Our DFT code, r²SCAN+U single point, 13 runs (12 atoms): from 6 s (45 k-points, spin-polarised, light settings) to 32 s (192 k-points, spin-polarised, light settings) on 4 vCPUs (AMD EPYC), summing to 4.1 min.", "Our DFT code, r²SCAN+U single point, 11 runs (spin-polarised): from 13 s (24 atoms, 96 k-points, light settings) to 2.9 min (48 atoms, 192 k-points) on 16 vCPUs (AMD EPYC), summing to 7.4 min.", "Our DFT code, r²SCAN+U search for the lowest filling of the orbitals, 2 runs (12 atoms, 3×3×3 k-mesh, spin-polarised, light settings): 12 to 30 s each on 4 vCPUs (AMD EPYC).", "Our DFT code, r²SCAN+U relaxation, 4 runs (spin-polarised): from 21 s (12 atoms, 7×7×7 k-mesh, 6 steps) to 2.6 min (48 atoms, 84 k-points, 8 steps) on 16 vCPUs (AMD EPYC), summing to 4.2 min.", "Our DFT code, r²SCAN+U single point with band energies (12 atoms, 768 k-points, bands at 163 k-points, spin-polarised): 29 s on 16 vCPUs (AMD EPYC).", "Our DFT code, r²SCAN+U single point with density of states (12 atoms, 192 k-points, 1,536-point k-mesh for the density of states, spin-polarised): 20 s on 16 vCPUs (AMD EPYC).", "Our DFT code, r²SCAN+U+SOC single point with density of states (12 atoms, 192 k-points, 1,536-point k-mesh for the density of states): 50 s on 16 vCPUs (AMD EPYC).", "Together these used 3.9 vCPU-hours."]}}